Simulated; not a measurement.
{"material": "amorphous SiO₂/largely crystalline HfO₂ with an oxide layer of Ga, at 10.9×10¹⁴ cations/cm²", "family": "thinner and thicker dipole layers between amorphous silica and largely crystalline hafnia", "design": {"dopant": "Ga", "codopant": null, "share": 50, "cations": 12}, "added_cations_1e14_per_cm2": {"Ga": 10.88}, "method": "Learned potentials made this structure. NEP89 quenched the two films, and PET-MAD relaxed them, and then, with every mass set to 25 u, melted the middle of the stack at 5000 K, held it at 3200 K for 4.5 ps, cooled it to 1400 K in 9 ps and then to 100 K, and relaxed it. r²SCAN at 500 eV (PAW, Γ point, dipole correction) then relaxed it for up to 12 steps, towards 0.12 eV/Å. Atoms tagged 0 stayed where the potentials put them, and those tagged 2 moved as one body. The undoped stacks' and crystalline oxides' values were calculated beforehand in the DFT code, with the same PAW files. A threshold shift is the vacuum step of a blank, which is the same stack with a layer of HfO₂, less this stack's. The blank's layer has as many cations as this one. What HSE06 adds to the blank is taken from a blank with eight. No cell was tested for whether bonds still join the silica to the hafnia.", "check_against_measurements": "At this dose the method failed its check. With La, Al and Y, mean shifts from the blank were 0.37 V off, where predicting no shift gives 0.29, though the three came out in the measured order. From the stack with no layer, which wasn't the check's zero, they were 0.20 V off. The measured values were interpolated or scaled from other doses, and the other elements and quantities are unchecked at this one. No measured shift was compared for Ga.", "limits": "There is no silicon channel, gate metal or fixed charge, and the layer was put at the interface by hand. The potentials have no explicit long-range electrostatics. PET-MAD's energies favour large dipoles more than r²SCAN's do, so it probably exaggerates differences between layers. The slab's free faces can set its gap. The melt's height is fixed by an assumed volume for each oxide, which the added thickness mostly repeats.", "note": "This is one small glass. Its step scatters from glass to glass by 0.6 to 1.2 V, depending on the layer, so only the mean of many is a prediction. A state's shares are as the DFT code divides it among the atoms, and another division would give other shares.", "zero_of_the_shifts": "The blank only adds HfO₂ to HfO₂, which should shift nothing, yet its vacuum step lies 0.41 ± 0.05 V from that of the stack with no layer, for an unknown cause. So the zero of these shifts is unsure by about that much, and those from the blank were mostly more negative than the measured ones.", "threshold_shift_of_all_cells_V": {"mean": 0.132, "standard_error": 0.076, "cells": 128, "mean_from_the_stack_with_no_layer": 0.542}, "r2SCAN": {"vacuum_step_hafnia_less_silica_eV": -1.952, "slab_gap_eV": 3.708, "highest_filled_state_shares": {"O": 0.95, "Si": 0.03, "Hf": 0.0, "Ga": 0.02}, "lowest_empty_state_shares": {"O": 0.56, "Si": 0.01, "Hf": 0.09, "Ga": 0.33}, "threshold_shift_V": 0.029, "largest_force_left_eV_per_angstrom": 0.099, "dopants": {"Ga": {"effective_coordination_number": 4.09, "oxygen_bond_angstrom": 1.868, "share_of_its_oxygens_on_Si": 0.27, "share_of_its_oxygens_on_Hf": 0.64}}, "Si_O_Si_bridges": 42, "oxygens_on_one_Si": 12, "O_O_bonds": 0}, "structure_from_the_learned_potentials": {"cell_angstrom": [10.5, 10.5, 30.0], "elements": "O O O O O O Si O Si Si Si O O O O O Si Si Si O O O O O O Si Si Si O O O Si O O O O Si O O O O Si O O O O Si Si O O Si Si O O Si O O O O O Si Si Si Si O O O Si O O O Si O O Hf O O Hf Hf Hf O O O Hf O O O O Hf O O O Hf O O Hf O O O O Hf O Hf O O Hf O O O O O O Hf Hf Hf O Hf Hf O O O Hf Hf O Hf O O O Hf O Hf O O O O O O O O Hf Hf O O Hf Ga O O O Ga O O Ga Ga O Ga O O Ga O O Ga Ga Ga Ga O O Ga O Ga O O O O O", "tags": "010001100100101110101101100111011110100001101111011100001100000110101010222211121121122122122121222111221222211122111111122211121211212121222211111111111111111111111111111111", "positions_angstrom": [[2.609, 7.785, 8.493], [6.238, 5.489, 11.986], [5.663, 5.964, 8.71], [4.306, 8.141, 6.545], [8.296, 1.01, 6.382], [6.029, 8.038, 11.773], [6.414, 2.33, 10.719], [8.242, 5.737, 7.705], [5.286, 4.387, 8.644], [9.611, 6.387, 13.483], [10.488, 8.053, 6.659], [6.395, 3.799, 7.634], [2.32, 3.555, 10.108], [2.153, 3.563, 5.925], [5.558, 3.501, 9.962], [7.6, 9.928, 9.637], [10.341, 3.587, 12.152], [8.825, 5.439, 6.219], [1.238, 7.432, 9.335], [3.838, 4.085, 7.982], [3.009, 1.514, 11.582], [9.843, 4.958, 12.787], [0.274, 1.742, 6.215], [3.353, 7.757, 12.116], [4.758, 9.776, 13.2], [6.728, 1.001, 6.712], [0.624, 3.317, 6.459], [8.904, 0.872, 12.695], [7.652, 6.801, 10.074], [7.937, 2.023, 10.177], [6.477, 1.127, 8.34], [6.065, 10.493, 9.408], [9.4, 2.418, 12.741], [5.008, 7.309, 14.118], [5.381, 4.398, 14.286], [6.797, 8.0, 7.729], [0.96, 4.22, 9.515], [1.538, 8.068, 6.141], [9.853, 0.628, 8.409], [2.889, 5.972, 6.47], [6.051, 10.086, 6.288], [9.114, 10.246, 15.304], [3.921, 4.019, 12.191], [4.785, 4.361, 5.565], [5.61, 0.888, 10.674], [1.142, 5.822, 9.573], [2.702, 3.094, 11.611], [8.774, 0.608, 9.763], [9.567, 6.902, 5.921], [10.278, 3.725, 10.527], [4.743, 8.16, 12.773], [7.104, 6.824, 11.615], [9.976, 4.324, 5.889], [4.895, 9.647, 8.609], [7.15, 6.618, 8.522], [6.222, 2.207, 5.728], [9.43, 0.299, 11.231], [1.033, 8.279, 10.662], [7.487, 4.775, 5.456], [0.604, 3.731, 8.013], [3.409, 4.463, 6.448], [5.507, 8.925, 7.291], [6.265, 3.812, 6.014], [5.474, 4.228, 12.636], [1.946, 9.743, 13.475], [0.049, 7.833, 8.311], [6.334, 2.907, 12.241], [2.859, 7.511, 6.909], [8.321, 7.02, 12.677], [9.984, 9.557, 6.31], [7.37, 0.692, 13.227], [9.77, 0.587, 6.802], [9.046, 3.727, 22.53], [2.053, 8.978, 22.537], [7.296, 10.392, 23.016], [3.796, 1.332, 24.544], [1.989, 4.173, 19.076], [5.56, 0.959, 20.129], [2.128, 2.87, 20.516], [5.548, 2.479, 24.118], [2.666, 6.208, 17.892], [8.186, 7.679, 20.147], [3.802, 9.023, 24.495], [5.91, 0.325, 14.638], [8.178, 3.463, 16.936], [2.05, 6.256, 22.728], [7.299, 6.582, 24.54], [0.332, 3.857, 16.88], [7.298, 5.141, 23.014], [2.049, 3.728, 22.533], [3.314, 2.721, 17.036], [5.551, 3.725, 22.531], [3.798, 10.391, 23.019], [9.226, 1.654, 18.981], [9.048, 8.976, 22.534], [8.807, 3.326, 20.426], [0.3, 6.582, 24.542], [5.547, 1.004, 22.73], [7.299, 1.333, 24.54], [8.255, 9.44, 18.014], [6.818, 8.602, 16.982], [5.215, 9.519, 16.148], [9.047, 2.479, 24.115], [3.8, 3.774, 24.489], [2.858, 7.991, 19.643], [2.05, 7.727, 24.12], [2.049, 1.006, 22.729], [0.298, 1.334, 24.542], [3.8, 6.58, 24.54], [3.664, 5.025, 20.925], [2.063, 8.383, 16.389], [9.042, 1.07, 16.171], [0.298, 10.393, 23.018], [3.799, 5.141, 23.014], [9.179, 5.27, 16.861], [1.87, 1.313, 19.294], [5.568, 4.153, 20.412], [2.265, 6.068, 19.891], [7.386, 4.877, 20.99], [0.21, 3.021, 20.833], [4.258, 2.522, 20.35], [5.549, 7.728, 24.116], [2.048, 2.479, 24.118], [0.298, 9.024, 24.493], [6.321, 8.056, 20.499], [3.896, 10.37, 20.894], [7.166, 10.129, 20.722], [9.048, 1.003, 22.727], [2.055, 9.869, 20.07], [5.547, 8.976, 22.531], [3.644, 8.149, 17.669], [5.012, 6.777, 16.738], [5.549, 6.253, 22.725], [7.613, 9.582, 15.32], [7.296, 9.025, 24.49], [5.596, 6.274, 19.739], [7.298, 3.776, 24.492], [6.913, 2.454, 20.491], [0.296, 3.775, 24.489], [0.298, 5.143, 23.015], [9.049, 7.728, 24.119], [9.049, 6.255, 22.728], [0.25, 10.347, 20.944], [9.132, 10.215, 19.611], [6.589, 2.578, 17.341], [9.294, 6.052, 15.063], [10.23, 6.722, 17.924], [9.024, 4.764, 19.034], [9.722, 2.34, 17.228], [10.191, 9.1, 15.786], [3.218, 4.682, 15.556], [4.512, 5.909, 15.082], [2.576, 1.117, 17.524], [0.408, 7.336, 13.43], [2.229, 4.348, 17.181], [9.732, 0.024, 13.83], [7.531, 6.579, 17.241], [1.438, 9.768, 15.222], [4.043, 1.433, 14.316], [5.797, 4.047, 18.284], [9.446, 6.443, 19.706], [4.207, 2.983, 15.334], [3.269, 0.448, 12.967], [0.375, 8.291, 17.302], [6.05, 1.127, 18.288], [3.212, 10.042, 18.227], [1.596, 8.172, 12.357], [0.373, 9.33, 18.783], [6.029, 5.831, 17.987], [0.443, 6.126, 20.709], [5.897, 2.108, 15.719], [1.4, 3.349, 12.568], [1.432, 0.797, 16.17], [5.625, 8.634, 18.725]]}, "structure_after_r2SCAN": {"cell_angstrom": [10.5, 10.5, 30.0], "elements": "O O O O O O Si O Si Si Si O O O O O Si Si Si O O O O O O Si Si Si O O O Si O O O O Si O O O O Si O O O O Si Si O O Si Si O O Si O O O O O Si Si Si Si O O O Si O O O Si O O Hf O O Hf Hf Hf O O O Hf O O O O Hf O O O Hf O O Hf O O O O Hf O Hf O O Hf O O O O O O Hf Hf Hf O Hf Hf O O O Hf Hf O Hf O O O Hf O Hf O O O O O O O O Hf Hf O O Hf Ga O O O Ga O O Ga Ga O Ga O O Ga O O Ga Ga Ga Ga O O Ga O Ga O O O O O", "tags": "010001100100101110101101100111011110100001101111011100001100000110101010222211121121122122122121222111221222211122111111122211121211212121222211111111111111111111111111111111", "positions_angstrom": [[2.609, 7.785, 8.493], [6.494, 5.497, 11.928], [5.663, 5.964, 8.71], [4.306, 8.141, 6.545], [8.296, 1.01, 6.382], [6.235, 8.056, 11.733], [6.461, 2.308, 10.672], [8.242, 5.737, 7.705], [5.286, 4.387, 8.644], [9.875, 6.435, 13.356], [10.488, 8.053, 6.659], [6.395, 3.799, 7.634], [2.453, 3.692, 10.126], [2.153, 3.563, 5.925], [5.576, 3.488, 9.957], [7.631, 9.924, 9.625], [10.507, 3.6, 12.12], [8.825, 5.439, 6.219], [1.24, 7.453, 9.331], [3.838, 4.085, 7.982], [3.264, 1.695, 11.612], [9.96, 5.0, 12.635], [0.274, 1.742, 6.215], [3.548, 8.099, 11.836], [5.057, 9.822, 13.168], [6.728, 1.001, 6.712], [0.624, 3.317, 6.459], [9.145, 0.865, 12.597], [7.768, 6.812, 10.019], [7.981, 2.015, 10.141], [6.477, 1.127, 8.34], [6.093, 10.472, 9.395], [9.615, 2.41, 12.733], [4.945, 7.32, 13.949], [5.794, 4.409, 14.218], [6.797, 8.0, 7.729], [1.042, 4.236, 9.496], [1.538, 8.068, 6.141], [9.853, 0.628, 8.409], [2.889, 5.972, 6.47], [6.051, 10.086, 6.288], [9.542, 10.236, 15.142], [4.104, 4.179, 12.226], [4.785, 4.361, 5.565], [5.659, 0.862, 10.673], [1.135, 5.844, 9.582], [2.879, 3.252, 11.626], [8.806, 0.604, 9.724], [9.567, 6.902, 5.921], [10.418, 3.628, 10.499], [4.908, 8.245, 12.647], [7.32, 6.86, 11.578], [9.976, 4.324, 5.889], [4.895, 9.647, 8.609], [7.15, 6.618, 8.522], [6.222, 2.207, 5.728], [9.578, 0.319, 11.12], [1.067, 8.344, 10.631], [7.487, 4.775, 5.456], [0.604, 3.731, 8.013], [3.409, 4.463, 6.448], [5.507, 8.925, 7.291], [6.265, 3.812, 6.014], [5.701, 4.264, 12.57], [2.244, 9.929, 13.418], [0.049, 7.833, 8.311], [6.436, 2.874, 12.197], [2.859, 7.511, 6.909], [8.54, 7.094, 12.63], [9.984, 9.557, 6.31], [7.629, 0.656, 13.137], [9.77, 0.587, 6.802], [9.845, 3.848, 22.309], [2.852, 9.1, 22.316], [8.095, 10.513, 22.794], [4.595, 1.454, 24.323], [2.693, 4.254, 18.91], [6.339, 0.996, 19.91], [2.915, 2.962, 20.352], [6.347, 2.6, 23.897], [3.27, 6.316, 17.66], [8.925, 7.722, 19.988], [4.601, 9.145, 24.274], [6.284, 0.264, 14.595], [8.876, 3.442, 16.762], [2.848, 6.378, 22.506], [8.098, 6.704, 24.318], [0.962, 3.865, 16.68], [8.097, 5.263, 22.793], [2.848, 3.85, 22.312], [3.922, 2.788, 16.94], [6.35, 3.846, 22.31], [4.596, 10.512, 22.798], [10.005, 1.625, 18.762], [9.847, 9.097, 22.312], [9.604, 3.329, 20.213], [1.098, 6.704, 24.321], [6.346, 1.126, 22.509], [8.097, 1.455, 24.319], [9.024, 9.413, 17.828], [7.502, 8.585, 16.942], [5.712, 9.385, 16.103], [9.846, 2.601, 23.894], [4.598, 3.895, 24.268], [3.647, 8.054, 19.438], [2.849, 7.849, 23.898], [2.848, 1.127, 22.508], [1.096, 1.455, 24.321], [4.599, 6.702, 24.319], [4.436, 5.102, 20.7], [2.626, 8.577, 16.206], [9.461, 1.107, 15.937], [1.097, 10.514, 22.797], [4.598, 5.263, 22.792], [9.816, 5.23, 16.702], [2.63, 1.362, 19.223], [6.353, 4.197, 20.191], [3.017, 6.157, 19.673], [8.17, 4.946, 20.774], [0.987, 3.004, 20.668], [5.043, 2.569, 20.156], [6.348, 7.85, 23.894], [2.847, 2.6, 23.896], [1.096, 9.146, 24.272], [7.048, 8.056, 20.342], [4.678, 10.427, 20.692], [7.952, 10.195, 20.537], [9.847, 1.124, 22.506], [2.822, 9.896, 19.91], [6.346, 9.098, 22.31], [4.289, 8.28, 17.365], [5.632, 6.747, 16.536], [6.348, 6.375, 22.504], [8.061, 9.554, 15.212], [8.095, 9.146, 24.269], [6.348, 6.303, 19.526], [8.097, 3.897, 24.27], [7.695, 2.493, 20.269], [1.094, 3.897, 24.268], [1.097, 5.265, 22.794], [9.848, 7.85, 23.897], [9.848, 6.376, 22.507], [1.021, 10.411, 20.753], [9.888, 10.204, 19.46], [7.308, 2.548, 17.092], [9.678, 6.083, 14.94], [10.877, 6.728, 17.712], [9.798, 4.769, 18.854], [10.503, 2.202, 16.942], [10.714, 9.197, 15.648], [3.615, 4.68, 15.382], [4.903, 5.908, 14.991], [3.173, 1.226, 17.442], [0.697, 7.342, 13.28], [2.774, 4.417, 17.026], [10.04, -0.034, 13.627], [8.18, 6.612, 17.161], [1.89, 10.009, 15.193], [4.366, 1.387, 14.387], [6.505, 4.027, 18.069], [10.166, 6.463, 19.52], [4.724, 3.006, 15.238], [3.64, 0.556, 12.902], [0.952, 8.329, 17.129], [6.824, 1.095, 18.064], [3.861, 10.134, 18.016], [1.792, 8.355, 12.269], [1.104, 9.29, 18.654], [6.65, 5.809, 17.757], [1.194, 6.171, 20.513], [6.411, 2.085, 15.557], [1.569, 3.461, 12.578], [1.72, 0.987, 16.319], [6.338, 8.72, 18.628]]}, "run_times": ["melt and quench of 2 cells with the learned potential PET-MAD, 64 runs (174 atoms): 2,351 to 6,699 s each on 4 vCPUs (AMD EPYC, Intel Xeon).", "r²SCAN relaxation, 128 runs (174 atoms): 99 to 1,350 s each on 16 vCPUs (AMD EPYC, Intel Xeon).", "HSE06 single point, 4 runs (174 atoms): 418 to 975 s each on 16 vCPUs (AMD EPYC, Intel Xeon)."]}